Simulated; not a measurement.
{"formula": "Ti2MnGa", "space_group": "P4/mmm", "property": "orbital make-up of the electronic states", "method": {"name": "r²SCAN, with Löwdin's projections of the states", "program": "our DFT code", "known_error": "In our tests on 61 crystals, our DFT code and VASP agreed within 0.05 eV on a centre and 1 point on a share nine times in ten, but another choice of orbitals often changes a share by 10 to 60% of itself, and typically moves a centre by 0.1 eV, or by 0.3 for an early metal's d and 0.7 for a metal's p."}, "notes": ["Our DFT code projects the states on free atoms' orbitals, made orthogonal by Löwdin's method, and our own script averages over energy, so counts and shares are approximate.", "A shell's centre is the mean energy of the middle 80% of its filled states, over all its element's atoms, and its marks are the means around their 10% and 90% points. Its count includes its share of the bonds, so a formally empty shell has one too.", "Energies are from the Fermi level, and states are counted down to −12 eV, or −17 for Ti 3d, Ga 4s and Ga 4p. A shell may have gaps between its marks, so its centre is a mean and needn't be a level. Weight in a distant band can pull a mark far out, and the centre too.", "Densities of states are of both spins, and are converged to about 5%, except beside narrow peaks and in dips. Those at the Fermi level are averaged over about 0.1 eV, so beside a steep edge they take in its tail.", "The rest of the states lies in shells that aren't named, such as most elements' outer s, or in no orbital, as between the atoms. Most metals' empty p shells aren't projected on, so their neighbours' counts and shares take in part of that weight."], "structure": {"cell": {"a": 3.064, "c": 6.057}, "sites": [["Ti", "2g", 0, 0, 0.2301], ["Mn", "1c", 0.5, 0.5, 0], ["Ga", "1d", 0.5, 0.5, 0.5]], "relaxed_in": "r²SCAN", "starting_structure": "a calculated one from the Open Quantum Materials Database"}, "values": {"filled_shells": {"Ti 3d": {"electrons_per_atom": 2.9, "centre_eV": -2.05, "lower_mark_eV": -4.2, "upper_mark_eV": -0.6}, "Mn 3d": {"electrons_per_atom": 6.0, "centre_eV": -1.81, "lower_mark_eV": -3.0, "upper_mark_eV": -1.0}, "Ga 4s": {"electrons_per_atom": 1.2, "centre_eV": -7.23, "lower_mark_eV": -9.4, "upper_mark_eV": -3.9}, "Ga 4p": {"electrons_per_atom": 2.6, "centre_eV": -3.17, "lower_mark_eV": -6.8, "upper_mark_eV": -1.1}}, "states_at_the_fermi_level_per_eV_per_atom": 0.29, "mean_states_per_eV_per_atom_in_ranges_from_the_fermi_level": {"−1.5 to 0 eV": 0.8, "−0.3 to 0 eV": 0.29, "0 to 0.3 eV": 0.29, "0 to 1.5 eV": 1.2}, "shares_at_the_fermi_level_percent": {"Ti 3d": 78, "Mn 3d": 13, "Ga 4p": 4, "the rest": 6}, "states_at_the_fermi_level_per_eV_per_atom_of_its_element": {"Ti 3d": 0.45, "Mn 3d": 0.15, "Ga 4s": 0.004, "Ga 4p": 0.042}}, "ground_state": {"method": "r²SCAN", "program": "our DFT code", "energy_above_hull_meV_per_atom": 18, "magnetic_order": "none"}, "notes_on_the_results": {"notes": ["Within 1.5 eV of the Fermi level the density of states, per eV and atom and averaged over about 0.1 eV, is highest (2.28) at +1.10 eV. Within 1.5 eV of the Fermi level it is lowest (0.26) at +0.10 eV.", "The remaining notes are on the crystal's structure and ground state.", "The crystal lies 18 meV per atom above another structure of this formula, one from the Materials Project in space group F-43m."]}, "run_times": {"this_property": ["Our DFT code, r²SCAN single point with density of states (4 atoms, 864 k-points, 4,851-point k-mesh for the density of states): 16 s on 4 vCPUs (AMD EPYC)."]}}